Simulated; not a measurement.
{"formula": "Cr2O3", "space_group": "R-3", "property": "relaxed structure and formation energy", "method": {"name": "r²SCAN+U (U = 1 eV on Cr)", "program": "dft", "known_error": "On oxides and halides with a U in our tests, it missed measured formation enthalpies by 0.03 eV per atom and volumes by 1% on average. Its competing phases and elements may have used any of our builds. Put on one zero, their energies agreed within 0.13 meV per atom in nine of ten, but about one magnetic run in fifty ended in another state."}, "notes": ["A learned potential took the relaxation's first steps, and DFT finished it. No distortion of lower symmetry was looked for, except any that an order of spins or orbitals brings, so the crystal may be unstable against one.", "The hull is built from a list of measured and predicted phases of these elements, in the same method. Most of those were relaxed by a learned potential and then loosely by DFT, which in a few left the potential's cell as it was.", "The energies of the metals with a U, and of O₂, F₂ and Cl₂, each have a shift that is fitted to measured formation enthalpies.", "A label such as Cr1 counts that element's sites, in the structure's order.", "The formation energy is relative to Cr's fitted energy and O₂'s fitted energy.", "The relaxed crystal is itself among the listed phases, one from the Materials Project.", "A non-collinear magnetic order, of which none was calculated, may be lower.", "In our tests on oxides, the gap in r²SCAN with a U missed measured ones by 0.5 eV on average, and was about as often too wide as too narrow.", "r²SCAN+U can choose the wrong magnetic order, or give one to a crystal that really has none."], "values": {"formation_energy_eV_per_atom": -2.303, "energy_above_hull_meV_per_atom": 71, "band_gap_eV": 2.48, "gap_is_direct": false, "least_direct_gap_eV": 2.8, "density_g_per_cm3": 4.91, "volume_Å3_per_atom": 10.29, "magnetic_order": "ferrimagnetic", "kind_of_order_is_decided_in_this_method": true, "net_moment_μB_per_formula_unit": 0.0, "dimensions_of_bonding": 3, "is_polar": false, "nearest_neighbours_Å": {"Cr–O": 1.98}, "neighbours": {"Cr1": "6 O at 2.01 Å [CrO₆ octahedron, angles 83 to 97°]", "Cr2": "6 O at 2.00 Å [CrO₆ octahedron, angles 85 to 95°]", "Cr3": "6 O (3 at 1.98 and 3 at 2.00 Å) [CrO₆ octahedron, angles 83 to 105°]", "O": "4 Cr (1 at 1.98, 2 at 2.00 and 1 at 2.01 Å)"}, "shortest_distances_of_other_pairs_Å": {"Cr–Cr": 2.59}, "lowest_mixture_of_other_formulas": [{"formula": "Cr3O5", "space_group": "C2/c", "share_of_atoms": 0.533, "formation_energy_eV_per_atom": -2.252, "structure_is_by_analogy": true}, {"formula": "Cr3O4", "space_group": "I4_1/amd", "share_of_atoms": 0.467, "formation_energy_eV_per_atom": -2.181, "structure_is_by_analogy": true}], "energy_above_that_mixture_meV_per_atom": -85}, "measured": ["Measured on Cr2O3 (R-3c): band gap 3.3 eV (mostly optical).", "Measured on Cr2O3 (R-3c): band gap 3.4 eV.", "Measured on Cr2O3 (eskolaite, R-3c): density 5.22 g/cm³.", "Measured on Cr2O3 (R-3c): density 5.21 g/cm³ (specific gravity).", "Measured on Cr2O3 (R-3c): formation enthalpy -2.3624 eV/atom (298 K).", "Measured on Cr2O3 (eskolaite, R-3c): formation enthalpy -1134.7 kJ/mol (298 K).", "Measured on Cr2O3 (R-3c): formation enthalpy -1139.7 kJ/mol (298 K).", "Measured on Cr2O3 (corundum, R-3c): smallest direct gap 3.2 eV (film, 300 K, UV-Vis-IR absorption).", "Measured on Cr2O3 (R-3c): volume 9.65 Å³/atom (diffraction).", "Measured on Cr2O3 (R-3c): volume 9.62 Å³/atom (diffraction).", "Measured on Cr2O3 (R-3c): volume 9.64 Å³/atom (diffraction)."], "structure": {"cell": {"a": 5.036, "c": 14.053}, "sites": [["Cr", "3a", 0, 0, 0], ["Cr", "3b", 0, 0, 0.5], ["Cr", "6c", 0, 0, 0.1845], ["O", "18f", 0.014, 0.3102, 0.0925]], "relaxed_in": "r²SCAN+U (U = 1 eV on Cr)", "before_relaxation": {"source": "a calculated one from the Materials Project", "space_group": "R-3", "cell": {"a": 5.057, "c": 14.08}, "sites": [["Cr", "3a", 0, 0, 0], ["Cr", "3b", 0, 0, 0.5], ["Cr", "6c", 0, 0, 0.1875], ["O", "18f", 0.0159, 0.3086, 0.0937]]}}, "notes_on_the_results": {"notes": ["Through its 6 O, Cr1 shares faces with 2 Cr, and corners with 12 Cr (Cr–O–Cr 128 to 137°). Through its 6 O, Cr2 shares edges with 6 Cr, and corners with 6 Cr (Cr–O–Cr 137°). Through its 6 O, Cr3 shares a face with 1 Cr, edges with 6 Cr, and corners with 3 Cr (Cr–O–Cr 128°).", "The crystal lies 71 meV per atom above another structure of this formula, a measured one (COD 9015000) in space group R-3c. That structure has a formation energy of −2.375 eV per atom and 9.7 Å³ per atom, and is listed with 10 atoms in its primitive cell. On its own mesh of k-points, that structure's gap is 3.1 eV in r²SCAN+U (a full calculation may find another magnetic order, and a gap that differs by about 1 eV).", "Its opposed Cr moments are equal, as in an antiferromagnet, and it counts as ferrimagnetic only because no symmetry relates their sites.", "Occupations of the d shells' natural orbitals, out of 1 for each spin, with U = 1 eV on Cr: Cr1, majority 0.98 × 2, 0.97, 0.30 × 2 and minority 0.24 × 2, 0.12, 0.07 × 2; Cr2, majority 0.98 × 3, 0.31 × 2 and minority 0.24 × 2, 0.09 × 3; Cr3, majority 0.98 × 2, 0.97, 0.31 × 2 and minority 0.25 × 2, 0.10 × 3.", "The band gap runs from the top of the valence bands at the zone-boundary point k = (0, 0.5, 1) in the spin of the negative moments to the bottom of the conduction bands at Γ in the other. The least direct gap within one spin lies at the zone-boundary point k = (0, 0.5, 1). Here k is in the reciprocal axes of the conventional cell."]}, "run_times": {"relaxation_and_ground_state": ["The learned potential PET-OMat, first guess at the structure, which DFT may not use (10 atoms): 10 s on 4 vCPUs (AMD EPYC).", "r²SCAN+U single point, 12 runs: from 4 s (10 atoms, 98 k-points, light settings) to 16 s (10 atoms, 98 k-points, spin-polarised) on 4 vCPUs (Intel Xeon), summing to 1.7 min.", "r²SCAN+U single point, 7 runs (spin-polarised): from 4 s (20 atoms, 54 k-points, light settings) to 23 s (20 atoms, 216 k-points) on 16 vCPUs, summing to 72 s.", "r²SCAN+U relaxation, 4 runs (spin-polarised): from 7 s (20 atoms, 48 k-points, 6 steps) to 20 s (20 atoms, 48 k-points, 7 steps) on 16 vCPUs, summing to 45 s.", "r²SCAN+U single point with band energies, 2 runs (10 atoms, 432 k-points, spin-polarised): 8 s (bands at 10 k-points) and 10 s (bands at 90 k-points) on 16 vCPUs (Intel Xeon).", "Together these used 43 vCPU-minutes."]}}